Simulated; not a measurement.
{"material": "Au(111) on SrMoO₃(110) (cubic perovskite structure)", "family": "metal films on metallic oxides", "design": {"metal": "Au(111)", "substrate": "SrMoO3(110)"}, "interface": "Au(111) on SrMoO₃(110) (cubic perovskite structure)", "metal_structure": "fcc", "model": "A clean film on a clean face, at 0 K. It is strained to a common cell with at least six of its atoms to a layer, and never to a smaller one or a multiple of that, even where the two lattices match, so it usually meets the face at many different sites. The work of adhesion is the work to part them, or twice the metal's surface energy if that is less. The contact angle follows from it by the Young–Dupré equation.", "method": "r²SCAN+rVV10 with PAW at 450 eV, in the DFT code. The learned potential PET-MAD searched for the face's reconstruction and the film's placing, and DFT relaxed the lowest that it found, with the ceramic's lower half held and the film's outer layers rigid. There is no dipole correction. Each material's crystal and surface energy, and an insulator's band edges, were calculated once beforehand, and aren't among this design's timed runs.", "check_against_measurements": {"summary": "No measurement of wetting was found for these crystals, so the values are unchecked. On insulating oxides and halides, the same method's changes were 0.73 J/m² off, against 0.84 for predicting none.", "properties": {}}, "warnings": ["This face is polar, so half of its outermost plane was moved to the slab's other side. A real one may be compensated otherwise."], "caution": "Some of these results are doubtful; see the notes after them.", "work_of_adhesion_J_per_m2": 1.36, "work_to_part_J_per_m2": 1.36, "work_to_part_before_sides_relax_J_per_m2": 1.96, "work_to_part_by_PET_MAD_J_per_m2": 0.7, "given_back_as_sides_relax_J_per_m2": {"film": 0.34, "ceramic": 0.25}, "contact_angle_degrees": 84, "metal_surface_energy_J_per_m2": 1.22, "ceramic_surface_energy_mean_of_both_faces_J_per_m2": 1.74, "first_layer_above_highest_ceramic_atom_angstrom": 2.18, "first_layer_to_nearest_ceramic_atom": {"Au–O": {"least_angstrom": 2.44, "mean_angstrom": 3.04, "film_atoms": 12, "film_atoms_near_the_least": 4, "near_means_within_angstrom": 0.35}, "Au–Mo": {"least_angstrom": 2.77, "mean_angstrom": 3.55, "film_atoms": 12, "film_atoms_near_the_least": 4, "near_means_within_angstrom": 0.35}, "Au–Sr": {"least_angstrom": 3.12, "mean_angstrom": 3.46, "film_atoms": 12, "film_atoms_near_the_least": 6, "near_means_within_angstrom": 0.35}}, "in_the_top_angstrom_of_a_cell_of_the_bare_face": "1 O", "area_angstrom2": 88.8, "film_principal_strains": [0.0517, -0.034], "angle_as_laid_between_film_shortest_in_plane_bond_and_face_shortest_repeat_degrees": 27.9, "k_mesh": [5, 2, 1], "crystals": ["SrMoO₃ is indexed in Pm-3m, with a = 3.961 Å, as DFT relaxed it. It started from the Materials Project's entry mp-18747, which PET-MAD relaxed first."], "structure_relaxed_by_PET_MAD": {"cell_angstrom": [[-5.602, 0.0, 0.0], [0.0, -15.844, 0.0], [0.0, 0.0, 28.037]], "elements": ["O", "O", "O", "O", "Mo", "Mo", "Mo", "Mo", "O", "O", "O", "O", "Sr", "Sr", "Sr", "Sr", "O", "O", "O", "O", "O", "O", "O", "O", "Mo", "Mo", "Mo", "Mo", "O", "O", "O", "O", "Sr", "Sr", "Sr", "Sr", "O", "O", "O", "O", "O", "O", "O", "O", "Sr", "Sr", "Sr", "Sr", "Mo", "Mo", "Mo", "Mo", "O", "O", "O", "O", "O", "O", "O", "O", "Au", "Au", "Au", "Au", "Au", "Au", "Au", "Au", "Au", "Au", "Au", "Au", "Au", "Au", "Au", "Au", "Au", "Au", "Au", "Au", "Au", "Au", "Au", "Au", "Au", "Au", "Au", "Au", "Au", "Au", "Au", "Au", "Au", "Au", "Au", "Au", "Au", "Au", "Au", "Au", "Au", "Au", "Au", "Au", "Au", "Au", "Au", "Au"], "positions_angstrom": [[-3.975, -11.882, 5.5], [-3.975, -7.921, 5.5], [-3.975, -3.96, 5.5], [-3.975, -15.843, 5.5], [-5.446, -11.88, 6.559], [-5.446, -7.919, 6.559], [-5.446, -3.958, 6.559], [-5.446, -15.841, 6.559], [-0.023, -9.902, 6.553], [-0.023, -5.941, 6.553], [-0.023, -1.98, 6.553], [-0.023, -13.862, 6.553], [-2.717, -9.901, 6.534], [-2.717, -5.94, 6.534], [-2.717, -1.979, 6.534], [-2.717, -13.862, 6.534], [-4.439, -11.884, 8.249], [-4.439, -7.923, 8.249], [-4.439, -3.962, 8.249], [-4.439, -0.001, 8.249], [-1.554, -11.882, 7.737], [-1.554, -7.921, 7.737], [-1.554, -3.96, 7.737], [-1.554, -15.842, 7.737], [-2.801, -11.883, 9.346], [-2.801, -7.922, 9.346], [-2.801, -3.961, 9.346], [-2.801, 0.0, 9.346], [-2.801, -9.902, 9.346], [-2.801, -5.942, 9.346], [-2.801, -1.98, 9.346], [-2.801, -13.863, 9.346], [0.0, -9.902, 9.346], [0.0, -5.942, 9.346], [0.0, -1.98, 9.346], [0.0, -13.863, 9.346], [-1.153, -11.902, 10.404], [-1.155, -7.91, 10.398], [-1.155, -3.977, 10.401], [-1.154, 0.015, 10.41], [-4.028, -11.882, 10.962], [-4.033, -7.912, 10.963], [-4.033, -3.958, 10.964], [-4.026, -15.837, 10.96], [-2.933, -9.899, 12.302], [-2.951, -5.933, 12.368], [-2.942, -1.974, 12.325], [-2.939, -13.86, 12.362], [-0.092, -11.869, 12.134], [-0.101, -7.923, 12.128], [-0.105, -3.947, 12.127], [-0.091, -15.848, 12.13], [-5.631, -9.898, 11.982], [-5.576, -5.938, 12.094], [-5.63, -1.977, 11.993], [-5.566, -13.861, 12.096], [-1.66, -11.869, 13.014], [-1.678, -7.92, 13.001], [-1.675, -3.95, 13.007], [-1.655, -15.846, 13.025], [-3.443, -5.97, 15.505], [-6.221, -5.945, 15.484], [-4.697, -8.38, 14.708], [-4.581, -11.417, 14.695], [-7.5, -8.512, 15.469], [-7.342, -11.306, 15.505], [-5.92, -13.855, 15.439], [-4.578, -16.271, 14.726], [-8.74, -13.847, 15.53], [-7.379, -16.433, 15.461], [-4.725, -3.531, 14.731], [-7.587, -3.396, 15.512], [-3.9, -4.391, 17.778], [-6.658, -4.466, 17.888], [-5.132, -7.244, 17.751], [-3.829, -9.835, 17.166], [-7.969, -7.124, 17.86], [-6.57, -9.768, 17.803], [-5.336, -12.342, 17.755], [-4.138, -15.182, 17.772], [-8.178, -12.372, 17.903], [-6.898, -15.025, 17.84], [-5.43, -17.749, 17.204], [-8.267, -17.673, 17.798], [-3.923, -2.816, 20.17], [-6.724, -2.816, 20.17], [-5.324, -5.457, 20.17], [-3.923, -8.097, 20.17], [-8.124, -5.457, 20.17], [-6.724, -8.097, 20.17], [-5.324, -10.738, 20.17], [-3.923, -13.378, 20.17], [-8.124, -10.738, 20.17], [-6.724, -13.378, 20.17], [-5.324, -16.019, 20.17], [-8.124, -16.019, 20.17], [-3.923, -6.337, 22.537], [-6.724, -6.337, 22.537], [-5.324, -8.977, 22.537], [-3.923, -11.618, 22.537], [-8.124, -8.977, 22.537], [-6.724, -11.618, 22.537], [-5.324, -14.259, 22.537], [-3.923, -16.899, 22.537], [-8.124, -14.259, 22.537], [-6.724, -16.899, 22.537], [-5.324, -3.696, 22.537], [-8.124, -3.696, 22.537]]}, "structure_relaxed_by_DFT": {"cell_angstrom": [[-5.602, 0.0, 0.0], [0.0, -15.844, 0.0], [0.0, 0.0, 28.037]], "elements": ["O", "O", "O", "O", "Mo", "Mo", "Mo", "Mo", "O", "O", "O", "O", "Sr", "Sr", "Sr", "Sr", "O", "O", "O", "O", "O", "O", "O", "O", "Mo", "Mo", "Mo", "Mo", "O", "O", "O", "O", "Sr", "Sr", "Sr", "Sr", "O", "O", "O", "O", "O", "O", "O", "O", "Sr", "Sr", "Sr", "Sr", "Mo", "Mo", "Mo", "Mo", "O", "O", "O", "O", "O", "O", "O", "O", "Au", "Au", "Au", "Au", "Au", "Au", "Au", "Au", "Au", "Au", "Au", "Au", "Au", "Au", "Au", "Au", "Au", "Au", "Au", "Au", "Au", "Au", "Au", "Au", "Au", "Au", "Au", "Au", "Au", "Au", "Au", "Au", "Au", "Au", "Au", "Au", "Au", "Au", "Au", "Au", "Au", "Au", "Au", "Au", "Au", "Au", "Au", "Au"], "positions_angstrom": [[-3.975, -11.882, 5.5], [-3.975, -7.921, 5.5], [-3.975, -3.96, 5.5], [-3.975, -15.843, 5.5], [-5.446, -11.88, 6.559], [-5.446, -7.919, 6.559], [-5.446, -3.958, 6.559], [-5.446, -15.841, 6.559], [-0.023, -9.902, 6.553], [-0.023, -5.941, 6.553], [-0.023, -1.98, 6.553], [-0.023, -13.862, 6.553], [-2.717, -9.901, 6.534], [-2.717, -5.94, 6.534], [-2.717, -1.979, 6.534], [-2.717, -13.862, 6.534], [-4.439, -11.884, 8.249], [-4.439, -7.923, 8.249], [-4.439, -3.962, 8.249], [-4.439, -0.001, 8.249], [-1.554, -11.882, 7.737], [-1.554, -7.921, 7.737], [-1.554, -3.96, 7.737], [-1.554, -15.842, 7.737], [-2.801, -11.883, 9.346], [-2.801, -7.922, 9.346], [-2.801, -3.961, 9.346], [-2.801, 0.0, 9.346], [-2.801, -9.902, 9.346], [-2.801, -5.942, 9.346], [-2.801, -1.98, 9.346], [-2.801, -13.863, 9.346], [0.0, -9.902, 9.346], [0.0, -5.942, 9.346], [0.0, -1.98, 9.346], [0.0, -13.863, 9.346], [-1.167, -11.903, 10.398], [-1.169, -7.902, 10.394], [-1.162, -3.981, 10.39], [-1.164, 0.022, 10.399], [-4.038, -11.906, 10.957], [-4.043, -7.9, 10.957], [-4.041, -3.982, 10.959], [-4.036, -15.822, 10.955], [-2.926, -9.903, 12.252], [-2.928, -5.943, 12.329], [-2.936, -1.979, 12.268], [-2.922, -13.864, 12.348], [-0.056, -11.88, 12.144], [-0.064, -7.924, 12.14], [-0.07, -3.957, 12.133], [-0.058, -15.847, 12.138], [-5.592, -9.901, 11.941], [-5.547, -5.941, 12.114], [-5.594, -1.98, 11.937], [-5.539, -13.864, 12.118], [-1.666, -11.862, 12.952], [-1.684, -7.939, 12.941], [-1.689, -3.946, 12.925], [-1.67, -15.863, 12.95], [-3.354, -5.92, 15.422], [-6.13, -5.93, 15.369], [-4.603, -8.364, 14.66], [-4.495, -11.432, 14.66], [-7.414, -8.497, 15.325], [-7.277, -11.298, 15.344], [-5.86, -13.858, 15.335], [-4.529, -16.3, 14.684], [-8.679, -13.868, 15.468], [-7.33, -16.438, 15.32], [-4.672, -3.475, 14.697], [-7.518, -3.377, 15.342], [-3.965, -4.383, 17.64], [-6.72, -4.484, 17.72], [-5.097, -7.266, 17.6], [-3.793, -9.818, 17.043], [-7.932, -7.144, 17.699], [-6.552, -9.785, 17.627], [-5.26, -12.334, 17.608], [-4.15, -15.2, 17.626], [-8.106, -12.355, 17.738], [-6.91, -15.024, 17.678], [-5.426, -17.735, 17.194], [-8.244, -17.696, 17.617], [-3.92, -2.818, 19.961], [-6.721, -2.818, 19.961], [-5.321, -5.459, 19.961], [-3.92, -8.099, 19.961], [-8.122, -5.459, 19.961], [-6.721, -8.099, 19.961], [-5.321, -10.74, 19.961], [-3.92, -13.38, 19.961], [-8.122, -10.74, 19.961], [-6.721, -13.38, 19.961], [-5.321, -16.021, 19.961], [-8.122, -16.021, 19.961], [-3.92, -6.339, 22.328], [-6.721, -6.339, 22.328], [-5.321, -8.979, 22.328], [-3.92, -11.62, 22.328], [-8.122, -8.979, 22.328], [-6.721, -11.62, 22.328], [-5.321, -14.261, 22.328], [-3.92, -16.901, 22.328], [-8.122, -14.261, 22.328], [-6.721, -16.901, 22.328], [-5.321, -3.698, 22.328], [-8.122, -3.698, 22.328]]}, "notes_on_the_results": {"known_limit": "There is no Hubbard U, and no spin unless the metal is a magnet, so the oxide's metal ions at the cut face may be poorly described. ", "warnings": ["The first layer's atoms have moved sideways against one another by 0.6 Å in rms, so that layer has turned or rearranged under the rest of the film, and the results are for that structure. In PET-MAD this placing takes 0.70 J/m² to part, against a median of 0.69 for all 16."]}, "run_times": ["search of a film's placings with PET-MAD (108 atoms): 103 s on 16 vCPUs (AMD EPYC).", "r²SCAN+rVV10 relaxation of a slab, 5 runs (48 to 108 atoms): 43 to 544 s each on 16 vCPUs (AMD EPYC, Intel Xeon)."]}